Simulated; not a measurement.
{"subject": "Diffusion of one Hf adatom at a close-packed step of W(110)", "series": ["Adatoms at a close-packed step of W(110), in which the adatom changes", "Hf adatoms at a close-packed step of metals' bcc (110) faces, in which the substrate's metal changes"], "substrate": "The cell has W₈₀ and one adatom, in 10.95 × 11.83 Å at 90°, and is 24.8 Å high. It was cut from the bcc crystal (a = 3.162 Å in r²SCAN+rVV10), with close-packed rows along x, and its lowest 40 atoms are held. The slab is the vicinal (5 4 1) face, whose straight steps have no kinks and lie only four or five rows apart. The clean slab was relaxed in each semilocal method, also from one random shake, which found nothing lower by over 0.02 eV. No other reconstruction was tried, whatever the real face does.", "method": {"r²SCAN+rVV10": "Plane-wave PAW in the DFT code, with a cutoff of 450 eV (the middle of a smooth one), 3 × 3 k-points centred on Γ, Gaussian smearing of 0.15 eV extrapolated to zero, and a dipole correction. Spin is collinear, with a free moment. Each site and saddle is converged to 0.03 eV/Å on DFT's own forces, and each saddle's DFT curvature along its path is negative or nearly zero, unless a doubt says otherwise. Forces had an SCF tolerance of 1e-6 eV an atom, which is looser than the default. Each energy had the default, and the program's search for lower electronic states. In a magnetic slab that search keeps the order of the slab's moments.", "PBEsol": "Converged in the same way at its own lattice constant (-0.2%), with a cutoff of 420 eV. Its points began at r²SCAN+rVV10's, and it had no search of its own for other sites or paths.", "RPBE": "Converged in the same way at its own lattice constant (+1.1%), with a cutoff of 420 eV. Its points began at r²SCAN+rVV10's, and it had no search of its own for other sites or paths.", "search": "The learned potential PET-MAD-S v1.6.0, corrected to this case's 30 r²SCAN+rVV10 points, proposed the structures. From 25 unlike places it found 4 sites and traced 3 paths between sites, and 2 exchanges with one surface atom, of which DFT followed the lowest if it came within about 0.6 eV of the hops. Every energy here is DFT's, but which sites a saddle joins, and the stability of each point in other directions, rest on that corrected potential.", "left_out": "The energies have no zero-point or thermal part, and no spin–orbit coupling. The cell is neutral, and the surface has no defects but those named."}, "known_errors": ["Against 5 measured barriers along steps, r²SCAN+rVV10's median error is 35% (0.27 eV), and against 10 measured Ehrlich–Schwoebel barriers it is 0.15 eV (120% of their mean size), with 0.68 eV the worst. PBEsol's are 39% and 136%, and RPBE's 30% and 98%. Always guessing the median measured value would err by 18% and 0.05 eV (44%), so both miss our marks. It was noticed afterwards that one measured descent probably counts from a trap at the step's brink. Counted so, r²SCAN+rVV10's median error falls to 0.10 eV (85%), which still misses. Real steps have kinks, at which descent can be easier. On flat faces, mostly of metals, r²SCAN+rVV10's barriers have a median error of 26% against 87 measurements, which misses our mark of 20%.", "Against 26 measured adsorption energies of metal atoms, nearly all on metals, r²SCAN+rVV10's median error is 26% (0.53 eV; always guessing the measured median gives 15%), and it binds too strongly in 21. That misses our mark of 10%.", "A harder search from other starts, begun on another potential, was made for 7 random cases of this sort (1 slower one had not ended, and may do worse). It changed none of 27 barriers by over 0.03 eV, and 1 more had a value in only one of the searches. Rearranged structures are only met by chance, and it met one over 0.1 eV below the usual search's lowest in none of those cases.", "In 4 random cases at steps, one more layer with a finer k-mesh and more vacuum changed barriers by a mean of 0.02 eV (4% of their mean size) and at most 0.05 eV, and adsorption energies by a mean of 0.01 eV (1% or less of their mean size) and at most 0.01 eV. It changed one case's Ehrlich–Schwoebel barriers by more, from +0.09 to -0.06 eV by a hop, and from -0.07 to -0.16 by exchange. Wider terraces weren't tried. "], "meanings": "An adsorption energy is from the clean slab and the free atom, and is negative where the atom binds. The terrace's hop runs along the step, between the first and second rows behind the edge's own. A barrier for descending counts from the lowest site at the brink, or from the terrace's if the brink has none. An Ehrlich–Schwoebel barrier is the descent's saddle less that of the terrace's hop. In an exchange the adatom takes the place of an atom of the edge, and pushes it out to the step's foot. Exchange on the terrace and along the foot isn't covered, though on some (100) faces it is the terrace's easier move.", "doubts": ["Some of these results are doubtful; see the notes after them."], "energies_eV": {"barrier for hopping on the terrace": {"r²SCAN+rVV10": 0.54, "PBEsol": 0.54, "RPBE": 0.502}, "barrier for hopping along the step's foot": {"r²SCAN+rVV10": 0.646, "PBEsol": 0.642, "RPBE": 0.612}, "barrier for descending by a hop": {"r²SCAN+rVV10": 1.829, "PBEsol": 1.757, "RPBE": 1.63}, "Ehrlich–Schwoebel barrier, by a hop": {"r²SCAN+rVV10": 1.709, "PBEsol": 1.605, "RPBE": 1.499}, "barrier for descending by exchange": {"r²SCAN+rVV10": 1.738, "PBEsol": 1.623, "RPBE": 1.601}, "Ehrlich–Schwoebel barrier, by exchange": {"r²SCAN+rVV10": 1.617, "PBEsol": 1.47, "RPBE": 1.47}, "energy at the step's foot, from the terrace": {"r²SCAN+rVV10": -0.946, "PBEsol": -0.953, "RPBE": -0.8}, "adsorption energy at the step's foot": {"r²SCAN+rVV10": -7.593, "PBEsol": -7.967, "RPBE": -6.675}}, "agreement_between_methods": ["The barrier for hopping along the step's foot spans 0.034 eV among these 3 methods, or 5% of their mean size.", "The adsorption energy at the step's foot spans 1.292 eV among these 3 methods, or 17% of their mean size.", "Of descent by a hop and descent by exchange, descent by exchange is lower in r²SCAN+rVV10, PBEsol and RPBE.", "They agree on the sign of each energy that more than one of them gives."], "rates_per_second": {"about": "At 25, 100, 250 and 400 °C, for crossing one copy of that saddle from the site that its barrier counts from, by transition-state theory with no tunnelling or recrossing. Every method takes r²SCAN+rVV10's prefactors, which treat the adatom alone, on a held slab, as a quantum harmonic oscillator. The prefactors haven't been checked against measurements, and an error of 0.1 eV in a barrier changes a rate 49-fold at 25 °C and 5.6-fold at 400 °C.", "hopping on the terrace": {"prefactor": "1.4e12, 1.4e12, 1.4e12, 1.4e12 (from vibrations of 1.4, 2.4 and 4.8 THz at the site, and 2.4 and 5.0 THz across the saddle)", "r²SCAN+rVV10": "1.0e3, 6.9e4, 8.6e6, 1.2e8", "PBEsol": "1.0e3, 6.9e4, 8.6e6, 1.2e8", "RPBE": "4.5e3, 2.3e5, 2.0e7, 2.4e8", "fastest_over_slowest": "4.4, 3.3, 2.3, 1.9"}, "hopping along the step's foot": {"prefactor": "1.8e12, 1.8e12, 1.8e12, 1.8e12 (from vibrations of 1.7, 3.0 and 4.3 THz at the site, and 2.9 and 4.2 THz across the saddle)", "r²SCAN+rVV10": "2.2e1, 3.4e3, 1.1e6, 2.7e7", "PBEsol": "2.6e1, 3.9e3, 1.2e6, 2.8e7", "RPBE": "8.3e1, 9.9e3, 2.3e6, 4.8e7", "fastest_over_slowest": "3.8, 2.9, 2.1, 1.8"}, "descending by a hop": {"prefactor": "2.1e12, 2.1e12, 2.1e12, 2.1e12 (from vibrations of 1.4, 2.3 and 4.6 THz at the site, and 1.8 and 4.1 THz across the saddle)", "r²SCAN+rVV10": "2.6e-19, 4.2e-13, 5.0e-6, 4.2e-2", "PBEsol": "4.2e-18, 3.9e-12, 2.5e-5, 1.5e-1", "RPBE": "5.9e-16, 2.0e-10, 4.2e-4, 1.3e0", "fastest_over_slowest": "2.3e3, 4.9e2, 83, 31"}, "descending by exchange": {"prefactor": "1.4e12, 1.4e12, 1.4e12, 1.4e12 (assumed to be that for hopping on the terrace, so these rates may be tenfold off or more)", "r²SCAN+rVV10": "5.7e-18, 4.6e-12, 2.5e-5, 1.3e-1", "PBEsol": "5.0e-16, 1.6e-10, 3.2e-4, 9.6e-1", "RPBE": "1.2e-15, 3.2e-10, 5.1e-4, 1.4e0", "fastest_over_slowest": "2.1e2, 71, 21, 11"}}, "sites_and_saddles_in_r²SCAN+rVV10": {"terrace site": {"nearest_neighbours_A": "1 W at 2.63, 1 W at 2.64, 1 W at 2.95, 1 W at 2.99", "distance_beyond_the_edge's_row_A": -3.78, "height_over_the_edge's_row_A": 2.16, "most_displaced_atom_of_the_slab": "W, by 0.09 Å", "adatom's_Bader_charge_e": 0.79, "adatom's_Hirshfeld_moment_muB": 0.48, "cell's_moment_muB": 0.88, "change_in_the_work_function_eV": -0.76, "atoms_around_the_adatom_A": "Hf 0.00 0.00 0.00; W 0.94 0.88 -2.30; W -0.91 -1.69 -1.81; W -1.80 0.84 -2.18; W 1.83 -1.60 -1.74; W -0.01 -0.84 -4.18"}, "saddle on the terrace": {"energy_over_the_terrace_site_eV": 0.54, "nearest_neighbours_A": "2 W at 2.58", "distance_beyond_the_edge's_row_A": -3.75, "height_over_the_edge's_row_A": 2.19, "most_displaced_atom_of_the_slab": "W, by 0.11 Å", "adatom's_Bader_charge_e": 0.8, "adatom's_Hirshfeld_moment_muB": -0.01, "change_in_the_work_function_eV": -0.73, "adatom's_rough_share_of_the_motion_along_the_path": 0.97, "atoms_around_the_adatom_A": "Hf 0.00 0.00 0.00; W 0.41 -1.73 -1.87; W -0.47 0.94 -2.35; W 2.22 0.86 -2.26; W -2.27 -1.59 -1.79; W 3.15 -1.62 -1.80; W -3.21 0.89 -2.26"}, "site at the brink": {"energy_over_the_terrace_site_eV": 0.42, "nearest_neighbours_A": "1 W at 2.62, 1 W at 2.65, 1 W at 2.86, 1 W at 3.12", "distance_beyond_the_edge's_row_A": -1.32, "height_over_the_edge's_row_A": 2.12, "most_displaced_atom_of_the_slab": "W, by 0.07 Å", "adatom's_Bader_charge_e": 0.76, "adatom's_Hirshfeld_moment_muB": 0.47, "cell's_moment_muB": 0.85, "change_in_the_work_function_eV": -0.72, "atoms_around_the_adatom_A": "Hf 0.00 0.00 0.00; W 1.05 0.80 -2.27; W -0.78 -1.75 -1.82; W -1.70 0.78 -2.17; W 1.94 -1.67 -1.79; W 0.06 -0.95 -4.13; W 0.05 3.29 -2.70"}, "saddle of the descent by a hop": {"energy_over_the_terrace_site_eV": 2.249, "nearest_neighbours_A": "1 W at 2.59, 1 W at 2.62", "distance_beyond_the_edge's_row_A": 0.95, "height_over_the_edge's_row_A": 1.93, "most_displaced_atom_of_the_slab": "W, by 0.08 Å", "adatom's_Bader_charge_e": 0.58, "adatom's_Hirshfeld_moment_muB": 0.65, "cell's_moment_muB": 1.03, "change_in_the_work_function_eV": -0.66, "adatom's_rough_share_of_the_motion_along_the_path": 0.96, "atoms_around_the_adatom_A": "Hf 0.00 0.00 0.00; W 1.39 0.58 -2.10; W -1.49 0.58 -2.07; W 0.36 3.06 -2.46; W 0.31 -1.26 -3.79; W -2.38 3.07 -2.46; W 4.08 0.56 -2.04; W -0.56 1.33 -4.37"}, "saddle of the descent by exchange": {"energy_over_the_terrace_site_eV": 2.158, "nearest_neighbours_A": "1 W at 2.51, 1 W at 2.74, 1 W at 2.81, 1 W at 2.96", "distance_beyond_the_edge's_row_A": -0.74, "height_over_the_edge's_row_A": 1.63, "most_displaced_atom_of_the_slab": "W, by 1.10 Å, with its neighbours 1 W at 2.41, 1 Hf at 2.51, 1 W at 2.76, 1 W at 2.82 Å", "adatom's_Bader_charge_e": 0.79, "adatom's_Hirshfeld_moment_muB": 0.0, "change_in_the_work_function_eV": -0.58, "adatom's_rough_share_of_the_motion_along_the_path": 0.17, "atoms_around_the_adatom_A": "Hf 0.00 0.00 0.00; W -0.41 -2.12 -1.28; W -1.27 1.54 -1.88; W 1.49 1.50 -1.85; W 2.37 -1.01 -1.45; W -3.01 -1.05 -1.46; W 0.46 -0.32 -3.64"}, "site at the step's foot": {"energy_over_the_terrace_site_eV": -0.946, "nearest_neighbours_A": "1 W at 2.70, 1 W at 2.75, 1 W at 2.76, 1 W at 3.00, 1 W at 3.17, 1 W at 3.23", "distance_beyond_the_edge's_row_A": 2.65, "height_over_the_edge's_row_A": 0.09, "most_displaced_atom_of_the_slab": "W, by 0.09 Å", "adatom's_Bader_charge_e": 0.96, "adatom's_Hirshfeld_moment_muB": 0.01, "cell's_moment_muB": 0.13, "change_in_the_work_function_eV": -0.37, "atoms_around_the_adatom_A": "Hf 0.00 0.00 0.00; W 0.98 0.81 -2.38; W -0.89 -1.76 -1.92; W -0.82 2.58 -0.53; W -1.80 0.76 -2.28; W 1.86 -1.73 -1.90; W 1.91 2.55 -0.58"}, "saddle along the step's foot": {"energy_over_the_terrace_site_eV": -0.299, "nearest_neighbours_A": "1 W at 2.63, 1 W at 2.69, 1 W at 2.75", "distance_beyond_the_edge's_row_A": 2.66, "height_over_the_edge's_row_A": 0.1, "most_displaced_atom_of_the_slab": "W, by 0.15 Å", "adatom's_Bader_charge_e": 0.94, "adatom's_Hirshfeld_moment_muB": 0.01, "cell's_moment_muB": 0.15, "change_in_the_work_function_eV": -0.34, "adatom's_rough_share_of_the_motion_along_the_path": 0.95, "atoms_around_the_adatom_A": "Hf 0.00 0.00 0.00; W -0.42 0.83 -2.46; W 0.47 -1.80 -1.94; W 0.55 2.64 -0.54; W 2.30 0.78 -2.30; W -2.23 -1.73 -1.90; W -2.17 2.58 -0.57; W -3.16 0.78 -2.30; W 3.22 -1.74 -1.93"}}, "clean_surface": {"work_function_eV": {"r²SCAN+rVV10": 4.75, "PBEsol": 4.71, "RPBE": 4.47}, "largest_Hirshfeld_moment_of_an_atom_muB": {"r²SCAN+rVV10": 0.26, "PBEsol": 0.0, "RPBE": 0.0}}, "free_atom": {"moment_muB": {"r²SCAN+rVV10": 2.0, "PBEsol": 2.0, "RPBE": 2.0}}, "notes_on_the_results": {"doubts": ["For the terrace site, the program warned in r²SCAN+rVV10 that it couldn't confirm the electronic state as the lowest.", "The clean slab is magnetic in r²SCAN+rVV10 (up to 0.26 μB on an atom), but not in PBEsol and RPBE. That magnetism may be an error of the functional, which its values then carry."]}, "run_times": ["r²SCAN+rVV10 relaxation of a bulk metal in the DFT code (1 atoms): 9 s on 8 vCPUs (AMD EPYC).", "r²SCAN+rVV10 relaxation of a clean slab (80 atoms): 2,432 s on 16 vCPUs (AMD EPYC).", "search for sites and paths on the learned potential PET-MAD-S v1.6.0 (81 atoms): 187 s on 8 vCPUs (AMD EPYC).", "r²SCAN+rVV10 single points that steer the search in the DFT code, 6 runs (81 atoms): 19 to 63 s each on one H100.", "search for sites and paths on the learned potential PET-MAD-S v1.6.0, corrected to the DFT points so far, 3 runs (81 atoms): 126 to 325 s each on 8 vCPUs (AMD EPYC, Intel Xeon).", "r²SCAN+rVV10 points that settle a minimum, and its search for lower states, in the DFT code, 3 runs (81 atoms): 82 to 155 s each on one H100.", "r²SCAN+rVV10 points that settle a saddle, and its search for lower states, in the DFT code, 4 runs (81 atoms): 115 to 141 s each on one H100.", "r²SCAN+rVV10 single point of a clean slab, with the search for lower states, in the DFT code (80 atoms): 2,978 s on 16 vCPUs (AMD EPYC).", "r²SCAN+rVV10 states of a free atom in the DFT code (1 atoms): 61 s on 8 vCPUs (AMD EPYC).", "r²SCAN+rVV10 single points for the adatom's vibrations in the DFT code, 6 runs (81 atoms): 51 to 66 s each on one H100.", "PBEsol relaxation of a bulk metal in the DFT code (1 atoms): 8 s on 8 vCPUs (AMD EPYC).", "PBEsol relaxation of a clean slab, 2 runs (80 atoms): 50 to 360 s each on 16 vCPUs (AMD EPYC).", "PBEsol single point of a clean slab, with the search for lower states, in the DFT code (80 atoms): 309 s on 16 vCPUs (AMD EPYC).", "PBEsol states of a free atom in the DFT code (1 atoms): 22 s on 8 vCPUs (AMD EPYC).", "PBEsol points that settle a minimum, and its search for lower states, in the DFT code, 3 runs (81 atoms): 35 to 43 s each on one H100.", "PBEsol points that settle a saddle, and its search for lower states, in the DFT code, 4 runs (81 atoms): 39 to 49 s each on one H100.", "RPBE relaxation of a bulk metal in the DFT code (1 atoms): 7 s on 8 vCPUs (AMD EPYC).", "RPBE relaxation of a clean slab, 2 runs (80 atoms): 54 to 325 s each on 16 vCPUs (AMD EPYC).", "RPBE single point of a clean slab, with the search for lower states, in the DFT code (80 atoms): 349 s on 16 vCPUs (AMD EPYC).", "RPBE states of a free atom in the DFT code (1 atoms): 27 s on 8 vCPUs (AMD EPYC).", "RPBE points that settle a minimum, and its search for lower states, in the DFT code, 3 runs (81 atoms): 47 to 53 s each on one H100.", "RPBE points that settle a saddle, and its search for lower states, in the DFT code, 4 runs (81 atoms): 42 to 55 s each on one H100."]}